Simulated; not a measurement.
{"formula": "La2IrCuSn4", "space_group": "Amm2", "property": "Mössbauer parameters", "of": {"nucleus": "193Ir"}, "method": {"name": "r²SCAN", "program": "dft", "known_error": "These runs use's own PAW data, which differ from the ground state's."}, "notes": ["Spin–orbit coupling is left out, which can move the gradients at and beside Ir and Sn. In our tests it moved some heavy elements' by next to nothing, and Bi's in Bi₂Se₃ by over half."], "values": {"sites": {"Ir": {"isomer_shift_mm_per_s": -0.37, "quadrupole_splitting_mm_per_s": -0.39, "Vzz_1e21_V_per_m2": -2.56, "asymmetry": 0.09, "Vzz_axis": "along a"}}}, "structure": {"cell": {"a": 4.657, "b": 4.545, "c": 18.753}, "sites": [["La", "2a", 0, 0, 0], ["La", "2b", 0.5, 0, 0.2237], ["Ir", "2a", 0, 0, 0.7963], ["Cu", "2b", 0.5, 0, 0.4398], ["Sn", "2a", 0, 0, 0.3678], ["Sn", "2a", 0, 0, 0.6594], ["Sn", "2b", 0.5, 0, 0.5732], ["Sn", "2b", 0.5, 0, 0.8648]], "relaxed_in": "r²SCAN", "starting_structure": "a calculated one from the Open Quantum Materials Database"}, "ground_state": {"method": "r²SCAN", "program": "dft", "energy_above_hull_meV_per_atom": 9, "magnetic_order": "none"}, "notes_on_the_results": {"notes": ["The parameters are for atoms at rest. Velocities are for the γ ray of 73 keV. The splitting has the sign of eQVzz, for the ground level's tabulated quadrupole moment Q of +751 mb (Stone, IAEA, INDC(NDS)-0833, 2021).", "At Ir, a coarser mesh of k-points changes the quadrupole splitting by 0.02 mm/s.", "By Löwdin's projections in the DFT code, Ir's d orbitals hold 8.24 electrons, and dxy + dx²−y² − (dxz + dyz)/2 − dz² is +0.01, with z along the axis of Vzz. These counts move charge from anions to cations, so they compare only between sites with like neighbours, and to about 0.03 electron. A positive imbalance makes Vzz more positive, but uneven p orbitals, which aren't counted, often outweigh it.", "The isomer shift is against Ir metal, from the density at the nucleus by a straight line that is fitted to the measured shifts of 7 sites. So few sites make the known error itself unsure, and five of them are complex ions, which we calculated in salts of our own choice."]}, "run_times": {"this_property": ["r²SCAN single point with electric field gradients (8 atoms, 1,944 k-points): 1.9 min on 16 vCPUs (Intel Xeon).", "r²SCAN single point with electric field gradients on a coarser k-mesh as a check (8 atoms, 1,050 k-points): 1.7 min on 4 vCPUs (Intel Xeon).", "r²SCAN single point (8 atoms, 540 k-points): 79 s on 4 vCPUs (AMD EPYC).", "Together these used 43 vCPU-minutes."]}}